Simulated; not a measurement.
{"fragment": "AlH(CH3)2", "formula": "AlC2H7", "covered_by": "Br*, 10 in the cell, or 7.2 a nm²", "face": "Al₃Ta(110)", "about": "Part of a network of reactions for the thermal atomic layer deposition of Al3Ta on itself. The slab was cut from the crystal at rev-vdW-DF2's lattice (a = 3.846, c = 8.550 Å), and is 8.1 Å thick, with its lowest 57% of atoms held and Al outermost. In rev-vdW-DF2 it had the lowest surface energy of 23 endings of 9 low-index faces that aren't polar, each in its smallest cell, at chemical potentials midway between those of the film's equilibria with its two neighbouring solids. In rev-vdW-DF2's tests of this slab with Cl, CO and an adatom, a finer k-mesh than the energies' moved an energy of adsorption by up to 0.01 eV (0.7%), a wider cell (where the site was the same) by 0.01 eV (0.6%), and more held layers by 0.04 eV (2.3%), where the percentages are of those energies' mean size.", "method": "Plane-wave PAW DFT in our DFT code. rev-vdW-DF2 made the structures and vibrations, from starts that learned potentials proposed, and r²SCAN+rVV10, optB88-vdW and RPBE are single points on those structures. optB88-vdW is close kin to rev-vdW-DF2, so their agreement shows little. RPBE has no dispersion, so it binds large fragments too weakly, to the slab and to each other. A star marks what is adsorbed. Energies are electronic, with no zero-point energy unless they say so. PET-MAD ran with D3 dispersion. The slab is Al66Ta18, with its lowest 48 atoms held, in a cell of 1.40 nm² by 27.5 Å, with a dipole correction. Its k-mesh is 2×2 shifted for structures and 3×3 for energies, which are extrapolated from a Gaussian smearing of 0.2 eV. Each energy had a search for lower electronic states. rev-vdW-DF2's also tested for a magnet, and the other methods have spin only where it found one. In a bond or a structure the slab's atoms are marked (s) and the layer's (l), and z is from the slab's highest atom under the layer alone. Atoms count as bonded within 1.22 times the sum of their covalent radii plus 0.1 Å, and hollows of different stacking aren't told apart. Wavenumbers are with the slab held still, so by the reduced mass the stretch of a bond to one of its atoms is too low, by up to about half where that atom is much the lighter. The layer is held still too, so the stretch of a heavy atom's bond to one of its light atoms can be several times too low. The layer's copies are spectators, and whatever the equation names is added to them. Every structure has that same count, which stay whole on the slab but are arranged anew, and its energy is taken against the layer alone, as its own search arranged it, which needn't be the lowest way. What is added can squeeze the spectators into the rest of a small cell, which can cost more than on a wide face at this coverage. Only a metal atom that is added, bare or in a complex, may bond to spectators, and not if one of its ligands is their like. Any other bond to one counts as another species, and so as another step. Whether such a layer would form, or last at a process's temperature, isn't tested here.", "the_layer_alone_in_rev-vdW-DF2": {"copies_by_their_bonds": {"Br to 2 Al": 8, "Br to 2 Al and 1 Ta": 1, "Br to 1 Al": 1}, "it_rebuilds_the_face": "It moves atoms of the slab by up to about 1.6 Å."}, "known_errors": ["Against 9 binding energies of H, O and small molecules on Ru, Rh and Ir, derived from measurements, the mean absolute error was 0.33 eV (29% of the mean size) in rev-vdW-DF2, 0.49 (43%) in r²SCAN+rVV10, 0.33 (29%) in optB88-vdW and 0.29 (25%) in RPBE. In rev-vdW-DF2, all of them were too strong. RPBE's error is mostly that of NH₃ and two alkanes, which it binds too weakly or not at all. In rev-vdW-DF2, 7 differences between them of over 0.2 eV (0.61 on average) were 25% off, and 100% had the right sign. So rev-vdW-DF2 missed our pass mark (0.2 eV and 25%, with differences under 50% off and 85% right in sign). Trends between faces are barely tested. No measured case had a halogen, a precursor or a large ligand, or was on Mo or a compound.", "In all 26 whole reactions that were checked against tabulated enthalpies (of metal halides, carbonyls and RuO₄), all four methods put the way from the gaseous precursor to the film too far uphill, by a mean 1.6 to 1.9 eV a molecule (47% to 57% of the mean size). Their spread doesn't show this error, and how it's shared among the steps is unknown.", "That check is of clean faces. Among spectators only two values were checked, water's binding among O on Ru and CO's barrier to burning among O on Rh (with 0.44 of a layer, against the measured 0.5), and the mean absolute error was 0.18 eV (20% of the mean size) in rev-vdW-DF2, 0.33 (37%) in r²SCAN+rVV10, 0.18 (21%) in optB88-vdW and 0.27 (30%) in RPBE. These are too few for a pass.", "A lower arrangement may exist. A fragment that is no step's reactant has seldom had such a start.", "Of 161 random states and tops on covered faces, a search twice as long from another seed found one lower by over 0.1 eV for 29 (18%), by 1.12 eV at most, and only a higher one for 25. It found one for 1 of the 2 that had none.", "In 14 random cases with no spin in the narrower cells, VASP's r²SCAN+rVV10 gave the saddles' heights over their two ends within 0.008 eV of this program's on average (1.0% of their mean size), and 0.04 eV at worst."], "search": "The learned potential PET-MAD relaxed 112 starts, and then 96 changes to the lowest. The starts brought the free molecule down onto the layer or into a hole in it, or took its poses from the clean face, so a lower form may lie behind a barrier. Some were set aside, as one of the slab's atoms left its site (17 starts); a spectator rose out of contact with the slab (6 starts); it broke up (2 starts). Another learned potential relaxed the lowest again. DFT relaxed 6 of the proposed structures.", "reaction": "AlH(CH3)2(g) → AlH(CH3)2*", "its_energy_eV": {"covered": {"rev-vdW-DF2": -1.1, "r²SCAN+rVV10": -1.16, "optB88-vdW": -1.2, "RPBE": -0.35, "range": "0.85 eV, 89% of their mean size (0.10 eV without RPBE)", "signs": "agree"}, "clean": {"rev-vdW-DF2": -1.7, "r²SCAN+rVV10": -1.96, "optB88-vdW": -1.65, "RPBE": -1.01}}, "rise_from_the_clean_face_eV": {"rev-vdW-DF2": 0.61, "r²SCAN+rVV10": 0.79, "optB88-vdW": 0.45, "RPBE": 0.66, "range": "0.34 eV, 54% of their mean size (0.34 eV without RPBE)", "signs": "agree"}, "in_rev-vdW-DF2": {"bonded": "H to 1 Al; Al to a spectator's Br", "bonded_on_the_clean_face": "Al to 2 Al and 1 Ta; C to 1 Al; H to 1 Al", "bonds_to_the_slab_Å": {"H10–Al(s)": [1.66]}, "own_bonds_Å": {"Al1–C2": 1.96, "Al1–C6": 1.95, "Al1–H10": 1.76}, "bader_charge_e": 0.02, "bader_charges_e": {"Al1": 2.24, "C2": -0.73, "C6": -0.73}, "work_function_eV": {"the_layer_alone": 4.96, "with_it": 4.72}, "wavenumbers_cm-1": "54 69 76 101 106 127 141 201 224 533 562 603 639 673 703 714 931 1183 1187 1395 1396 1402 1404 1773 2932 2934 2999 3000 3017 3030", "to_the_nearest_spectators_Å": ["Al1–Br(l) 2.48", "H10–Br(l) 2.94", "H7–Br(l) 2.95"], "structure_Å": "Al1 0.00 0.00 3.07; C2 -1.33 1.25 3.78; H3 -2.35 0.85 3.65; H4 -1.17 1.39 4.86; H5 -1.30 2.24 3.30; C6 0.89 -1.44 4.04; H7 1.57 -2.02 3.40; H8 0.15 -2.14 4.46; H9 1.47 -1.03 4.88; H10 -0.72 -0.75 1.65; Al(s) -0.66 -0.55 0.00; Br(l) 1.63 1.24 1.68; Br(l) -3.05 -2.51 1.33; Br(l) 3.51 -2.68 1.27"}, "notes": ["AlH(CH3)2* is bound differently on the clean face (Al to 2 Al and 1 Ta; C to 1 Al; H to 1 Al), so the two faces' values are of unlike states."], "notes_on_the_results": {"doubts": ["AlH(CH3)2*, with the layer, moves an atom of the slab by about 1.76 Å, so it doesn't simply lie on the face as that was cut."]}, "run_times": ["a search for a fragment's layers with the learned potential PET-MAD (100 atoms): 2,437 s on 16 vCPUs (AMD EPYC).", "anneals by molecular dynamics, and relaxations with a learned potential, and not DFT (94 atoms): 85 s on one shared H100.", "relaxations with a learned potential, and not DFT, 2 runs (94 to 104 atoms): 1 to 2 s each on one shared H100.", "rev-vdW-DF2 relaxation of a slab in our DFT code, 11 runs (94 to 104 atoms): 61 to 427 s each on 16 vCPUs (AMD EPYC, Intel Xeon).", "rev-vdW-DF2 single point on a slab in our DFT code, with a search for lower electronic states, 7 runs (94 to 104 atoms): 32 to 533 s each on 16 vCPUs (AMD EPYC, Intel Xeon).", "a search for a fragment's poses with the learned potential PET-MAD (94 atoms): 1,021 s on 16 vCPUs (Intel Xeon).", "a search for a fragment's poses among spectators with the learned potential PET-MAD (104 atoms): 2,223 s on 16 vCPUs (Intel Xeon).", "r²SCAN+rVV10 single point on a slab in our DFT code, with a search for lower electronic states, 4 runs (94 to 104 atoms): 193 to 411 s each on 16 vCPUs (AMD EPYC, Intel Xeon).", "optB88-vdW single point on a slab in our DFT code, with a search for lower electronic states, 4 runs (94 to 104 atoms): 57 to 143 s each on 16 vCPUs (AMD EPYC, Intel Xeon).", "RPBE single point on a slab in our DFT code, with a search for lower electronic states, 4 runs (94 to 104 atoms): 56 to 139 s each on 16 vCPUs (Intel Xeon).", "rev-vdW-DF2 force constants of an adsorbate by finite differences in our DFT code, 2 runs (104 atoms): 877 to 1,164 s each on 16 vCPUs (Intel Xeon).", "rev-vdW-DF2 relaxation with a molecule's height held in our DFT code, with the learned potential PET-MAD choosing the steps, 2 runs (104 atoms): 325 to 334 s each on 16 vCPUs (AMD EPYC, Intel Xeon)."]}